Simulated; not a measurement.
{"formula": "Ba2Ca6Rh", "space_group": "Fm-3m", "property": "optical response and colour of a metal", "method": {"name": "r²SCAN", "program": "dft", "known_error": "In our tests on 21 metals, its reflectance near 633 nm missed the measured one by 4 percentage points in the median, but by 19 to 28 in copper, TiN and AuAl₂, and in an earlier test by 38 in VN."}, "notes": ["The spectrum is that of independent particles, without local fields or spin–orbit coupling. The free electrons' damping isn't calculated, but taken as 0.1 eV. The transitions between bands are smeared by 0.1 eV, and their lifetimes, which would smooth peaks and dips, are left out.", "A reflectance is a flat surface's at normal incidence, and the colour is that of its mirror reflection in daylight. They and ε are means over polarisations. The film is free-standing and has that mean ε, and the sunlight is AM1.5G. The sphere is far smaller than the wavelength, and a value for a range is a mean over photon energy. The dip is the lowest clear local minimum from 390 to 750 nm, and its place is only rough.", "The lowest plasmon is taken as the first energy at which ε₁ rises through zero with an ε₂ under 2, or under 5 if that zero is sharp. The strongest peak of energy loss can lie far higher."], "caution": "The crystal's structure or ground state is in some doubt; see the notes after the results.", "structure": {"cell": {"a": 11.578}, "sites": [["Ba", "8c", 0.25, 0.25, 0.25], ["Ca", "24e", 0.2409, 0, 0], ["Rh", "4a", 0, 0, 0]], "relaxed_in": "r²SCAN", "starting_structure": "a calculated one from the Alexandria database"}, "values": {"unscreened_plasma_energy_of_free_electrons_eV": 2.35, "lowest_plasmon_eV": 4.47, "interband_onset_eV": null, "width_of_clear_window_above_plasmon_eV": 0.0, "reflectance_percent": {"450 nm": 50, "550 nm": 57, "633 nm": 51, "650 nm": 50}, "permittivity_at_633_nm": {"ε1": -3.4, "ε2": 9.8}, "dip_in_reflectance": {"wavelength_nm": 660, "reflectance_percent": 50}, "interband_ε2": {"0.5 eV": 65, "0.75 eV": 32, "1 eV": 17, "1.25 eV": 13, "1.5 eV": 9.7, "2 eV": 9.9, "3 eV": 4.0, "5 eV": 2.8}, "plasmonic_quality_−ε1/ε2_at_633_nm": 0.35, "colour_CIELAB": {"L*": 79, "a*": -5, "b*": 4, "C*": 6}, "sunlight_absorbed_by_an_opaque_piece_percent": 40, "daylight_through_a_10_nm_film_percent": 46, "absorption_of_a_small_sphere_in_water_um2_per_um3": {"400 to 700 nm": 46, "700 to 1350 nm": 11}, "mean_interband_ε2_from_800_to_2500_nm": 24}, "ground_state": {"method": "r²SCAN", "program": "dft", "energy_above_hull_meV_per_atom": 11, "magnetic_order": "none", "kind_of_order_is_decided_in_this_method": false}, "notes_on_the_results": {"notes": ["With the transitions between bands, the lowest plasmon lies at 4.47 eV, where the mean ε₁ rises through zero and ε₂, with the free electrons' part, is 1.4.", "Up to 8 eV, the mean ε₂ of the transitions between bands has a local peak of 2.8 at 5.0 eV. It is already over 1 at 0.3 eV, the lowest energy that is looked at, so no onset is given. It is over 1 at the plasmon, so no clear window, in which it would stay under 1, opens there.", "Between 0.5 and 5 eV, a small sphere of it in water absorbs with its most prominent peak at 3.56 eV, where its cross-section for each volume is 112 μm² per μm³ and ε is −2.1 + 2.6i. The sphere's plasmon needs ε₁ near −3.5 and a small ε₂.", "The remaining notes are on the crystal's structure and ground state.", "The magnetic order is undecided, since the runs disagree on how the lowest states rank."]}, "run_times": {"this_property": ["r²SCAN single point with independent-particle optics (9 atoms, 6×6×6 k-mesh, 195 bands, k·p interpolation between the k-points): 94 s on 4 vCPUs (AMD EPYC)."]}}